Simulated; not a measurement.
{"formula": "KPO3", "space_group": "P2_1/c", "property": "point defect", "of": {"defect": "interstitial Cu"}, "method": {"name": "r²SCAN supercell at one k-point, searched from several starting structures in PBEsol, corrected for its size, and set against HSE06's band edges", "program": "VASP 6.6.1, with our DFT code for the band edges and the permittivity, and pydefect 0.10.1 for the correction"}, "notes": ["Charges from +3 to −1 were calculated, in a supercell of 120 atoms whose images lie 11.9 Å apart. There, at one mean-value k-point, away from Γ, VASP relaxed twelve defect structures with PBEsol, and then, with r²SCAN, the best at each charge that the defect held. A relaxation stops, often at its first step in the second functional, once it is predicted to gain under 4 meV more in the first or 8 meV in the second, and that gain is counted. One that runs out of steps may have up to 50 meV left. The size correction (after Kumagai and Oba) uses a static permittivity of 4.8 to 5.5 by axis.", "Each charge's spin was chosen at a k-point that splits degenerate levels, and in PBEsol unless another came close there, so a higher one may be the true one. Only its likeliest places were calculated, so a lower one may have been missed. Only the nearest neighbours are listed, so longer bonds may be left out.", "The remaining notes are on the crystal's structure and ground state.", "The gap in r²SCAN is typically 20 to 30% too narrow, by our tests."], "caution": "Some of these results are doubtful; see the notes after them.", "structure": {"cell": {"a": 7.371, "b": 11.976, "c": 11.913, "beta": 114.96}, "sites": [["K", "4e", 0.0746, 0.1425, 0.4198], ["K", "4e", 0.2282, 0.082, 0.8784], ["K", "4e", 0.3056, 0.744, 0.9002], ["P", "4e", 0.2495, 0.171, 0.1769], ["P", "4e", 0.2825, 0.5715, 0.6541], ["P", "4e", 0.3914, 0.5549, 0.1638], ["O", "4e", 0.1037, 0.2379, 0.2045], ["O", "4e", 0.1526, 0.6617, 0.6644], ["O", "4e", 0.1614, 0.045, 0.1437], ["O", "4e", 0.2727, 0.5484, 0.0278], ["O", "4e", 0.2846, 0.5737, 0.2439], ["O", "4e", 0.3175, 0.2096, 0.0824], ["O", "4e", 0.36, 0.5768, 0.5576], ["O", "4e", 0.439, 0.1505, 0.3094], ["O", "4e", 0.4678, 0.5553, 0.79]], "relaxed_in": "r²SCAN", "starting_structure": "a measured one from the Crystallography Open Database"}, "values": {"stable_charges": null, "transition_levels": null, "formation_energy_with_fermi_level_at_valence_band_top_eV": null, "formation_energy_with_fermi_level_in_mid_gap_eV": null}, "ground_state": {"method": "r²SCAN", "program": "our DFT code", "energy_above_hull_meV_per_atom": 0, "magnetic_order": "none"}, "notes_on_the_results": {"notes": ["The band edges are HSE06's, by our DFT code, 7.0 eV apart. Aligned by the mean electrostatic potential, HSE06's valence-band top lies 0.84 eV below r²SCAN's, and its conduction-band bottom 0.29 eV above r²SCAN's, whose gap is 5.90 eV with the supercell's settings. Unless it is said below, a deep level stays put while those edges move, so its depth changes by that edge's shift.", "The defect's levels aren't settled, since at a charge of +3 a run didn't finish or didn't settle.", "The study goes on without counting those runs of the defect, so none of the numbers below is settled. As the Fermi level rises through the gap, the defect's charge goes from +2 to +1, then −1. (+2/+1) lies 1.38 eV above the valence-band top and 5.66 eV below the conduction-band bottom. (+1/−1) lies 4.72 eV above the valence-band top and 2.31 eV below the conduction-band bottom. It takes more than one electron at once (negative U), and there the charge 0 lies 0.84 eV higher.", "At a charge of +1, it has 2 O at 1.84 Å. At a charge of +2, with one unpaired electron and 72% of the atoms' spin on one Cu, it has 4 O at 1.91 to 2.00 Å, and one O atom has moved 1.5 Å towards it. At a charge of −1, it has 1 O at 1.91 Å and 1 P at 2.13 Å, and one P atom has moved 0.9 Å towards it.", "Formation energy, not settled: 1.83 eV with the Fermi level in mid-gap (−3.07 eV at the valence-band top and 0.72 eV at the conduction-band bottom), under the conditions of growth that favour the defect most, with a chemical potential, counted from the element at 0 K, of 0.00 eV for Cu, in equilibrium with elemental Cu. Where the energy is below zero, the defect would form until it had moved the Fermi level.", "At a charge of +2 the defect can capture an electron from the conduction-band bottom, which frees 5.66 eV. Its luminescence isn't settled, since its levels aren't, so these numbers are only for information. The atoms then move, by 13.8 amu^½ Å in mass-weighted distance, and give 1.54 eV to phonons, so the emission peaks at 4.12 eV. Of that relaxation, 0.39 eV is the correction for the cell's size, mostly for the ions' polarisation beyond it. The motion and its forces are only those within the cell. By the forces that set off that motion, the phonons' mean energy is 67 meV, and so the Huang–Rhys factor is 23. That makes the band 0.76 eV wide at half its height in the cold, and 0.82 eV at 300 K. The two states' parabolas cross 2.8 eV up, which is the classical barrier to capture without light. Any error in HSE06's gap passes into these energies.", "At a charge of +3 at least one starting structure didn't settle, or rearranged the whole cell, and is left out. Where Cu has a partly filled d or f shell, its levels are less sure, since r²SCAN misplaces such a shell.", "Another form of this crystal is 5 meV per atom lower, so this one may be unstable to a distortion that this supercell can't hold."], "on_the_method": {"known_error": "This sort of defect wasn't checked systematically, but donors' levels deeper than 0.1 eV were 0.4 eV from measured ones on average, and anion vacancies' 0.6 eV; formation energies were 0.5 eV off for Schottky and Frenkel pairs, nearly all in halides, and a like calculation of neutral oxygen vacancies was 0.8 eV off."}}, "run_times": {"this_property": ["Our DFT code, r²SCAN single point (60 atoms, 12 k-points): 10 s on 16 vCPUs (Intel Xeon).", "Our DFT code, HSE06 single point with band energies (60 atoms, 6 k-points, bands at 1 k-point): 5.4 min on 32 vCPUs (AMD EPYC).", "Our DFT code, r²SCAN single point with band energies (60 atoms, 24 k-points, bands at 4 k-points): 31 s on 16 vCPUs (Intel Xeon).", "Our DFT code, r²SCAN DFPT Γ-point phonons, permittivity and Born charges with their ground state (60 atoms, 12 k-points, further k-points of its own for the field's response): 4.8 min on 16 vCPUs (Intel Xeon).", "pydefect, finite-size charge corrections, 15 runs: 2 to 3 s each on 4 vCPUs, summing to 38 s.", "Its runs, timed or not, include those on the perfect crystal, and any on an element, but not those behind its hull of competing phases."]}}